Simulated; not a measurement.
{"formula": "FrPaB2O6", "space_group": "Pmn2_1", "property": "refractive index and optical absorption", "method": {"name": "r²SCAN with spin–orbit coupling, by independent particles, with the shift that would give HSE06's gap without the coupling, and without excitons, local fields or phonons", "program": "dft", "known_error": "In our tests it missed 15 measured gaps of compounds of Tl, Pb or Bi by 0.4 eV on average, mostly too low, and eight refractive indices were 4% too high."}, "notes": ["Each transition is smeared by 0.1 eV, which limits how well an onset is placed.", "r²SCAN misplaces the f levels of Pa, so the transitions from or to them are unreliable.", "The remaining notes are on the crystal's structure and ground state.", "Nearly all the compounds of Fr from which the hull is built are copies of like elements' compounds, so a missing competing phase is likelier than usual.", "Few compounds of Pa have been made, so a missing competing phase is likelier than usual.", "Where empty 5f levels set the gap, that in r²SCAN can be far narrower than a hybrid functional's, and we haven't tested it against measurement.", "With spin–orbit coupling a gap in r²SCAN is usually too narrow, so it needn't be nearer the real one than the gap without."], "values": {"refractive_index_at_long_wavelengths": 1.69, "electronic_permittivity": 2.87, "refractive_index_at_589_nm": 1.72, "refractive_index_at_589_nm_by_polarisation": {"along a": 1.7, "along b": 1.72, "along c": 1.73}, "birefringence_at_long_wavelengths": 0.027, "birefringence_at_589_nm": 0.03, "abbe_number": 46, "onset_of_direct_absorption_at_1_per_μm_eV": 5.26, "onset_above_band_gap_eV": 0.4, "onset_of_direct_absorption_at_10_per_μm_eV": 5.98, "direct_absorption_at_589_nm_per_μm": 0, "efficiency_of_an_ideal_solar_cell_0.5_μm_thick_by_direct_absorption_percent": 0.0}, "structure": {"cell": {"a": 7.879, "b": 4.225, "c": 10.519}, "sites": [["Fr", "2a", 0, 0.0409, 0], ["Pa", "2a", 0, 0.4215, 0.3987], ["B", "4b", 0.1601, 0.5146, 0.6847], ["O", "2a", 0, 0.5333, 0.7421], ["O", "2a", 0, 0.9211, 0.398], ["O", "4b", 0.1806, 0.4338, 0.5605], ["O", "4b", 0.2048, 0.4151, 0.2596]], "relaxed_in": "r²SCAN", "starting_structure": "a guess, made by putting other elements into a known structure and scaling its cell"}, "ground_state": {"method": "r²SCAN", "program": "dft", "energy_above_hull_meV_per_atom": 0, "magnetic_order": "none"}, "notes_on_the_results": {"notes": ["Every transition is moved up by 1.65 eV, which without the coupling would make the least direct gap 5.35 eV, as in HSE06. The coupling narrows r²SCAN's least direct gap by 0.29 eV, to 3.41 eV, which the shift makes 5.06 eV. It narrows r²SCAN's band gap by 0.36 eV, and the same change turns the 5.21 eV in HSE06 into 4.85 eV.", "Some polarisation reaches 1 per μm at 5.23 eV, and at 5.33 eV all of them do, a spread of 0.10 eV. By axis, it is first reached at 5.23 eV along a, 5.33 eV along b and 5.23 eV along c.", "Up to 12 eV, the mean ε₂, smoothed by 0.1 eV, has peaks of 1.7 at 7.0 eV, 1.9 at 8.1 eV and 2.8 at 9.7 eV.", "Without the coupling, by the same functional and shift, absorption would reach 1 per μm at 5.67 eV, which is 0.46 eV above its band gap of 5.21 eV; the spread between polarisations would be 0.10 eV; the index at 589 nm would be 1.72; the Abbe number would be 45.2; a film's efficiency would be 0.0%."]}, "run_times": {"this_property": ["r²SCAN single point (20 atoms, 36 k-points): 12 s on 4 vCPUs (AMD EPYC).", "HSE06 single point with band energies (20 atoms, 20 k-points, bands at 7 k-points): 2.7 min on 32 vCPUs (AMD EPYC).", "r²SCAN+SOC single point with band energies (20 atoms, 36 k-points, with a search for the band edges over many further k-points): 5.4 min on 16 vCPUs (AMD EPYC).", "r²SCAN+SOC single point with independent-particle optics (20 atoms, 72 k-points, 1,944-point k-mesh for the optics, 188 empty bands): 53 min on 32 vCPUs (AMD EPYC).", "r²SCAN single point with independent-particle optics (20 atoms, 72 k-points, 1,944-point k-mesh for the optics, 94 empty bands): 6.0 min on 16 vCPUs (AMD EPYC).", "r²SCAN single point with independent-particle optics (20 atoms, 60 k-points, 94 empty bands, k·p interpolation between the k-points): 7.1 min on 4 vCPUs (AMD EPYC).", "Together these used 33 vCPU-hours."]}}